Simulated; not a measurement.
{"formula": "Li2NiSiO4", "space_group": "Pc", "property": "relaxed structure and formation energy", "method": {"name": "r²SCAN+U (U = 2.4 eV on Ni)", "program": "dft", "known_error": "On oxides and halides with a U in our tests, it missed measured formation enthalpies by 0.03 eV per atom and volumes by 1% on average. Its competing phases and elements may have used any of our builds. Put on one zero, their energies agreed within 0.13 meV per atom in nine of ten, but about one magnetic run in fifty ended in another state."}, "notes": ["A learned potential took the relaxation's first steps, and DFT finished it. No distortion of lower symmetry was looked for, except any that an order of spins or orbitals brings, so the crystal may be unstable against one.", "The hull is built from a list of measured and predicted phases of these elements, in the same method. Most of those were relaxed by a learned potential and then loosely by DFT, which in a few left the potential's cell as it was.", "The energies of the metals with a U, and of O₂, F₂ and Cl₂, each have a shift that is fitted to measured formation enthalpies.", "A label such as Li1 counts that element's sites, in the structure's order.", "The formation energy is relative to bcc Li, Ni's fitted energy, diamond Si and O₂'s fitted energy.", "The relaxed crystal is itself among the listed phases, one from the Materials Project.", "Its gap is called direct or indirect in the zone of the magnetic cell, which is twice as large as the crystal's primitive cell and folds its bands.", "In our tests on oxides of divalent Mn or Ni, the gap in r²SCAN with a U was mostly too narrow, by up to 1.8 eV.", "r²SCAN+U can choose the wrong magnetic order, or give one to a crystal that really has none."], "caution": "Some of these results are doubtful; see the notes after them.", "structure": {"cell": {"a": 4.848, "b": 5.458, "c": 7.814, "beta": 128.07}, "sites": [["Li", "2a", 0, 0.1494, 0], ["Li", "2a", 0.2516, 0.3226, 0.7526], ["Ni", "2a", 0.7428, 0.3392, 0.2387], ["Si", "2a", 0.4898, 0.1711, 0.501], ["O", "2a", 0.1485, 0.1787, 0.497], ["O", "2a", 0.381, 0.3174, 0.2831], ["O", "2a", 0.5956, 0.1129, 0.0014], ["O", "2a", 0.8174, 0.3087, 0.7225]], "relaxed_in": "r²SCAN+U (U = 2.4 eV on Ni)", "before_relaxation": {"source": "a calculated one from the Materials Project", "space_group": "Pc", "cell": {"a": 4.931, "b": 5.473, "c": 7.963, "beta": 127.91}, "sites": [["Li", "2a", 0, 0.1526, 0], ["Li", "2a", 0.2532, 0.3236, 0.7535], ["Ni", "2a", 0.7479, 0.336, 0.2449], ["Si", "2a", 0.4907, 0.1689, 0.5009], ["O", "2a", 0.1533, 0.1773, 0.4985], ["O", "2a", 0.3834, 0.3125, 0.2839], ["O", "2a", 0.5967, 0.1181, 0.0036], ["O", "2a", 0.8139, 0.3108, 0.7178]]}}, "values": {"formation_energy_eV_per_atom": -2.37, "energy_above_hull_meV_per_atom": 45, "band_gap_eV": 3.43, "gap_is_direct": true, "least_direct_gap_eV": 3.43, "density_g_per_cm3": 3.36, "volume_Å3_per_atom": 10.17, "magnetic_order": "antiferromagnetic", "kind_of_order_is_decided_in_this_method": true, "net_moment_μB_per_formula_unit": 0.0, "dimensions_of_bonding": 3, "is_polar": true, "nearest_neighbours_Å": {"Si–O": 1.63, "Li–O": 1.9, "Ni–O": 1.95}, "neighbours": {"Li1 and Li2": "4 O at 1.90 to 2.03 Å [LiO₄ tetrahedron, angles 106 to 119°]", "Ni": "4 O at 1.95 to 1.99 Å [NiO₄ tetrahedron, angles 103 to 122°]", "Si": "4 O (1 at 1.63, 2 at 1.64 and 1 at 1.65 Å) [SiO₄ tetrahedron]", "O1, O2, O3 and O4": "1 Si at 1.63 to 1.65 Å, 2 Li at 1.90 to 2.03 Å and 1 Ni at 1.95 to 1.99 Å"}, "shortest_distances_of_other_pairs_Å": {"Li–Si": 2.95, "Li–Ni": 2.99, "Ni–Si": 3.0, "Li–Li": 3.0}, "lowest_mixture_of_other_formulas": [{"formula": "Li2SiO3", "space_group": "Cmc2_1", "share_of_atoms": 0.75, "formation_energy_eV_per_atom": -2.808, "structure_is_from": "the Materials Project"}, {"formula": "NiO", "space_group": "Fm-3m", "share_of_atoms": 0.25, "formation_energy_eV_per_atom": -1.234, "structure_is_from": "the Materials Project"}], "energy_above_that_mixture_meV_per_atom": 45}, "notes_on_the_results": {"notes": ["Through its 4 O, each Li shares corners with 4 Li (Li–O–Li 99 to 108°), 4 Ni and 4 Si. Through its 4 O, Ni shares corners with 8 Li and 4 Si. Through its 4 O, Si shares corners with 8 Li and 4 Ni.", "Another structure of this formula, one from the Materials Project in space group Pmn2_1, lies 10 meV per atom below the crystal. That structure has a formation energy of −2.380 eV per atom and 10.0 Å³ per atom, and is listed with 16 atoms in its primitive cell. On its own mesh of k-points, that structure's gap is 3.4 eV in r²SCAN+U (a full calculation may find another magnetic order, and a gap that differs by about 1 eV).", "Occupations of the d shells' natural orbitals, out of 1 for each spin, with U = 2.4 eV on Ni: Ni, majority 1.00 × 3, 0.99 × 2 and minority 1.00 × 2, 0.99, 0.12 × 2.", "The electrons with a U may settle in several states, and this is the lowest that a search found in this cell."]}, "run_times": {"relaxation_and_ground_state": ["The learned potential PET-OMat, first guess at the structure, which DFT may not use (16 atoms): 9 s on 4 vCPUs (AMD EPYC).", "r²SCAN+U single point, 16 runs: from 10 s (16 atoms, 36 k-points, light settings) to 41 s (32 atoms, 16 k-points, spin-polarised, light settings) on 4 vCPUs (Intel Xeon), summing to 7.2 min.", "r²SCAN+U single point, 7 runs (spin-polarised): from 12 s (32 atoms, 18 k-points, light settings) to 2.5 min (32 atoms, 5×5×5 k-mesh) on 16 vCPUs (Intel Xeon), summing to 4.8 min.", "r²SCAN+U search for the lowest filling of the orbitals, 2 runs (spin-polarised, light settings): 39 s (32 atoms, 2×2×2 k-mesh) and 4.9 min (16 atoms, 3×3×3 k-mesh) on 4 vCPUs (Intel Xeon).", "r²SCAN+U relaxation (16 atoms, 60 k-points, spin-polarised, 6 steps): 34 s on 16 vCPUs (Intel Xeon).", "r²SCAN+U single point with band energies, 2 runs (32 atoms, 5×5×5 k-mesh, spin-polarised): 63 s (bands at 5 k-points) and 76 s (bands at 84 k-points) on 16 vCPUs.", "Together these used 2.9 vCPU-hours."]}}